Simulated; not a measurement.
{"series": "The size of Be on a site in metals", "what_changes": "the host", "about": "These values are gathered from the members' own records, and the series may have further members that aren't given here. A pair of members is compared in the methods that have both. The methods disagree on it if two put it in opposite orders, each by more than any stated margin, and it's otherwise too close to tell if one is within that margin. Signs are counted likewise. A percentage is null where the mean size is within the margin. Agreement between methods doesn't show that they're right.", "quantities": [{"quantity": "the relaxation volume, in Å³", "methods_and_checks": ["Plane-wave PAW DFT, from supercells' stresses, with each method on its own lattice. On about 4×4×4 k-points the main method (PBEsol, or RPBE in Fe, Co and Ni) missed 63 measured volumes of solutes and vacancies in elemental metals by just over 25% of their mean size on average, with every clear sign right, which narrowly fails a mark that was set beforehand. It was worst in iron and for both vacancies that were checked, whose contractions came out about twice the measured ones. No compound was checked. The series' departures from straight lines depend on the k-mesh, and are unsure."], "members": [{"member": "bcc Fe", "RPBE": -1.1, "PBEsol": -3.4}, {"member": "bcc Mo", "PBEsol": -4.9, "r²SCAN": -5.0, "RPBE": -5.1}, {"member": "bcc Nb", "PBEsol": -7.1, "r²SCAN": -7.4, "RPBE": -7.5}, {"member": "bcc Ta", "PBEsol": -6.5, "r²SCAN": -6.8, "RPBE": -7.0}, {"member": "bcc W", "PBEsol": -4.6, "r²SCAN": -4.6, "RPBE": -4.7}, {"member": "fcc Ag", "note": "In this host even 6×6×6 k-points leave a solute's relaxation volume somewhat uncertain.", "PBEsol": -6.1, "r²SCAN": -7.1, "RPBE": -9.0}, {"member": "fcc Al", "PBEsol": -7.3, "r²SCAN": -6.6, "RPBE": -7.8}, {"member": "fcc Au", "PBEsol": -5.1, "r²SCAN": -4.3, "RPBE": -4.6}, {"member": "fcc Co", "RPBE": -3.0, "PBEsol": -2.6}, {"member": "fcc Cu", "PBEsol": -2.8, "r²SCAN": -2.8, "RPBE": -3.7}, {"member": "fcc Ir", "PBEsol": -3.6, "r²SCAN": -3.7, "RPBE": -3.9}, {"member": "fcc Ni", "RPBE": -3.3, "PBEsol": -2.7}, {"member": "fcc Pt", "PBEsol": -4.9, "RPBE": -5.5}, {"member": "fcc Rh", "PBEsol": -3.5, "r²SCAN": -3.7, "RPBE": -4.0}, {"member": "hcp Co", "RPBE": -3.0, "PBEsol": -2.5}, {"member": "hcp Ru", "PBEsol": -2.9, "r²SCAN": -2.9, "RPBE": -3.1}, {"member": "hcp Ti", "PBEsol": -8.1, "r²SCAN": -8.3, "RPBE": -8.7}], "agreement": {"margin": 0.7, "PBEsol against RPBE": {"on_each_member's_sign": {"agree": 17, "disagree": 0}, "on_each_pair's_order": {"agree": 97, "disagree": 4, "too_close_to_tell": 35}, "mean_difference": 0.376, "mean_absolute_difference_as_percent_of_the_mean_size": 14.1, "mean_absolute_difference_in_changes_between_members_as_percent_of_their_mean_size": 33.2}, "r²SCAN against RPBE": {"on_each_member's_sign": {"agree": 12, "disagree": 0}, "on_each_pair's_order": {"agree": 49, "disagree": 0, "too_close_to_tell": 17}, "mean_difference": 0.492, "mean_absolute_difference_as_percent_of_the_mean_size": 8.5, "mean_absolute_difference_in_changes_between_members_as_percent_of_their_mean_size": 22.6}}}]}